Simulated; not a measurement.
{"series": "Splitting the dimer of M(iPr-amd), in the gas", "what_changes": "the central atom, M", "about": "These values are gathered from the members' own records, and the series may have further members that aren't given here. A pair of members is compared in the methods that have both. The methods disagree on it if two put it in opposite orders, each by more than any stated margin, and it's otherwise too close to tell if one is within that margin. Signs are counted likewise. A percentage is null where the mean size is within the margin. Agreement between methods doesn't show that they're right.", "quantities": [{"quantity": "the reaction's enthalpy at 298 K, in kJ/mol", "methods_and_checks": ["Single points, in Gaussian bases, on PBE0-D3(BJ) structures, with shared vibrational and spin–orbit terms. CCSD(T) is in a triple-zeta basis, with MP2's correction to quadruple zeta. A member may never have been made. The check that follows covers only the members that are marked as within it. On 20 measured enthalpies of splitting dimers (halides of Li, Na, K, Al, Ga, In, Sn and Fe, and Al2Me6), ωB97M-V is off by a mean of 5 kJ/mol (3.1%), and passes the marks that were set beforehand."], "members": [{"member": "Cu(iPr-amd)", "note": "The dimer is bridged by 2 iPr-amd. Without the double hybrid the functionals' values of the reaction energy still span 64 kJ/mol, and no CCSD(T) decides between them.", "ωB97M-V": 393.8, "PBE0-D3(BJ)": 409.6, "r²SCAN-D4": 457.5, "ωB97M(2)": 442.2}, {"member": "Ag(iPr-amd)", "note": "The dimer is bridged by 2 iPr-amd.", "ωB97M-V": 292.3, "PBE0-D3(BJ)": 306.1, "r²SCAN-D4": 333.8, "ωB97M(2)": 320.5}], "agreement": {"margin": 4.0, "all methods": {"on_each_member's_sign": {"agree": 2, "disagree": 0}, "on_each_pair's_order": {"agree": 1, "disagree": 0}}, "PBE0-D3(BJ) against ωB97M-V": {"on_each_member's_sign": {"agree": 2, "disagree": 0}, "on_each_pair's_order": {"agree": 1, "disagree": 0}, "mean_difference": 14.8, "mean_absolute_difference_as_percent_of_the_mean_size": 4.3, "mean_absolute_difference_in_changes_between_members_as_percent_of_their_mean_size": 2.0}, "r²SCAN-D4 against ωB97M-V": {"on_each_member's_sign": {"agree": 2, "disagree": 0}, "on_each_pair's_order": {"agree": 1, "disagree": 0}, "mean_difference": 52.6, "mean_absolute_difference_as_percent_of_the_mean_size": 15.3, "mean_absolute_difference_in_changes_between_members_as_percent_of_their_mean_size": 21.9}, "ωB97M(2) against ωB97M-V": {"on_each_member's_sign": {"agree": 2, "disagree": 0}, "on_each_pair's_order": {"agree": 1, "disagree": 0}, "mean_difference": 38.3, "mean_absolute_difference_as_percent_of_the_mean_size": 11.2, "mean_absolute_difference_in_changes_between_members_as_percent_of_their_mean_size": 19.9}}}]}